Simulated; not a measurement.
{"formula": "Y2Zn2Se", "space_group": "R-3m", "property": "optical response and colour of a metal", "method": {"name": "r²SCAN", "program": "dft", "known_error": "In our tests on 21 metals, its reflectance near 633 nm missed the measured one by 4 percentage points in the median, but by 19 to 28 in copper, TiN and AuAl₂, and in an earlier test by 38 in VN."}, "notes": ["The spectrum is that of independent particles, without local fields or spin–orbit coupling. The free electrons' damping isn't calculated, but taken as 0.1 eV. The transitions between bands are smeared by 0.1 eV, and their lifetimes, which would smooth peaks and dips, are left out.", "A reflectance is a flat surface's at normal incidence, and the colour is that of its mirror reflection in daylight. They and ε are means over polarisations. The film is free-standing and has that mean ε, and the sunlight is AM1.5G. The sphere is far smaller than the wavelength, and a value for a range is a mean over photon energy. The dip is the lowest clear local minimum from 390 to 750 nm, and its place is only rough.", "The lowest plasmon is taken as the first energy at which ε₁ rises through zero with an ε₂ under 2, or under 5 if that zero is sharp. The strongest peak of energy loss can lie far higher. Over 8 eV ε₁ often grazes zero, so the plasmon can be many eV wide, and another zero could have counted. Its energy hasn't been tested against measurement."], "structure": {"cell": {"a": 4.104, "c": 22.748}, "sites": [["Y", "6c", 0, 0, 0.4099], ["Zn", "6c", 0, 0, 0.1716], ["Se", "3a", 0, 0, 0]], "relaxed_in": "r²SCAN", "starting_structure": "a calculated one from the Alexandria database"}, "values": {"unscreened_plasma_energy_of_free_electrons_eV": 3.98, "least_unscreened_plasma_energy_over_polarisations_eV": 3.39, "polarisation_of_plasmon_and_onset": "across c", "lowest_plasmon_eV": 14.45, "interband_onset_eV": null, "reflectance_percent": {"450 nm": 34, "550 nm": 38, "633 nm": 49, "650 nm": 51}, "permittivity_at_633_nm": {"ε1": -2.7, "ε2": 9.0}, "dip_in_reflectance": {"wavelength_nm": 510, "reflectance_percent": 31}, "interband_ε2": {"0.5 eV": 30, "0.75 eV": 25, "1 eV": 22, "1.25 eV": 21, "1.5 eV": 15, "2 eV": 8.4, "3 eV": 7.3, "5 eV": 6.0}, "plasmonic_quality_−ε1/ε2_at_633_nm": 0.3, "colour_CIELAB": {"L*": 69, "a*": 10, "b*": 8, "C*": 13}, "sunlight_absorbed_by_an_opaque_piece_percent": 48, "daylight_through_a_10_nm_film_percent": 50, "width_of_hyperbolic_range_eV": 0.0, "absorption_of_a_small_sphere_in_water_um2_per_um3": {"400 to 700 nm": 26, "700 to 1350 nm": 8.2}, "mean_interband_ε2_from_800_to_2500_nm": 22}, "ground_state": {"method": "r²SCAN", "program": "dft", "energy_above_hull_meV_per_atom": 16, "magnetic_order": "none"}, "notes_on_the_results": {"notes": ["The free electrons' plasma energy is 3.98 eV (4.2 across c and 3.4 along c). The plasmon is given for light polarised across c, where the crystal conducts best. That polarisation's ε₁ first rises through zero at 2.34 eV, but with an ε₂ of 5.6 that is too damped to count as a plasmon. The lowest zero that is sharp, or has little loss, is the plasmon at 14.45 eV.", "Up to 8 eV, the mean ε₂ of the transitions between bands has local peaks of 8.2 at 4.4 eV and 6.4 at 6.5 eV. For light polarised across c, the ε₂ of the transitions between bands is already over 1 at 0.3 eV, the lowest energy that is looked at, so no onset is given. A clear window, in which it stays under 1 just above the plasmon, is looked for only where the plasmon lies under 5 eV.", "At 633 nm, by axis, ε is −4.3 + 8.3i across c and 0.42 + 10i along c. Depending on the polarisation, it reflects 53% across c and 42% along c, a contrast of 11 points.", "Between 0.5 and 5 eV, a small sphere of it in water absorbs with its most prominent peak at 2.22 eV, where its cross-section for each volume is 31 μm² per μm³ and ε is −1.6 + 6.0i for the polarisation that absorbs most. By 5 eV that cross-section has risen further, to 64. The sphere's plasmon needs ε₁ near −3.5 and a small ε₂.", "From 4.70 eV to 5.95 eV, ε₁ is negative for one polarisation and positive for another, and that is the widest of several such stretches. But to count as hyperbolic it has to be larger in size than ε₂ in both, and no such range is 0.05 eV wide. Within that stretch it comes nearest at 4.83 eV, where ε is −0.96 + 6.7i across c and 0.68 + 5.0i along c."]}, "run_times": {"this_property": ["r²SCAN single point with independent-particle optics (5 atoms, 578 k-points, 289-point k-mesh for the optics, 74 bands, k·p interpolation between the k-points): 42 s on 4 vCPUs (AMD EPYC)."]}}